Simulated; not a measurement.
{"formula": "LiYW2O8", "space_group": "P2/c", "property": "surface energy and band edges", "of": {"face": "(1 0 0)", "termination": "half a plane of Li, with O at 0.68 Å beneath it as cut"}, "method": {"name": "r²SCAN on a slab, with HSE06 for the band edges that are marked so", "program": "dft", "known_error": "In our tests on ten faces, ionisation energies were on average 0.4 eV off in HSE06 and 0.8 in r²SCAN, and up to 1.1 and 1.7 too low (MgO), and seven faces' affinities 0.3 and 0.4 eV off on average, and up to 0.9 and 1.2; the surface energy is untested."}, "notes": ["The cut leaves half of one plane on each side, and a face that ends in a whole plane can have very different values.", "The cut breaks 6.2 Li–O (2.03 to 2.09 Å) and 6.2 W–O (1.97 Å) bonds per nm², besides 3.1 Li–O (2.77 Å) contacts, for the two new faces together.", "The slab is bare and stoichiometric. A learned potential (PET-OMat) chose its cut and starting positions, from which r²SCAN relaxed it, with its middle held. A reconstruction may have been missed.", "The values leave out spin–orbit coupling.", "The remaining notes are on the crystal's structure and ground state.", "In a wide-gap oxide of Ti, V, Nb, Ta, Mo or W, the gap in r²SCAN is typically 0 to 15% below the measured edge of absorption, by our tests."], "values": {"surface_energy_J_per_m2": 0.47, "ionisation_energy_eV": 7.57, "electron_affinity_eV": 3.52, "ionisation_energy_hse06_eV": 8.33, "electron_affinity_hse06_eV": 3.22, "gap_at_face_eV": 4.05, "tensile_surface_stress_averaged_over_directions_N_per_m": 1.2, "outer_atoms_move_out_from_slab_middle_A": {"Li": -0.55}}, "structure": {"cell": {"a": 4.973, "b": 5.891, "c": 10.895, "beta": 113.89}, "sites": [["Li", "2e", 0, 0.2466, 0.25], ["Y", "2f", 0.5, 0.8113, 0.25], ["W", "4g", 0.266, 0.3204, 0.018], ["O", "4g", 0.1489, 0.3923, 0.5954], ["O", "4g", 0.2256, 0.1309, 0.1363], ["O", "4g", 0.2861, 0.1334, 0.893], ["O", "4g", 0.3515, 0.4132, 0.387]], "relaxed_in": "r²SCAN", "starting_structure": "a calculated one from the Materials Project", "slab": {"atoms": 120, "thickness_A": 22.7, "surface_cell": {"a": 5.89, "b": 10.89, "gamma": 90.0}}}, "ground_state": {"method": "r²SCAN", "program": "dft", "energy_above_hull_meV_per_atom": 0, "magnetic_order": "none"}, "notes_on_the_results": {"notes": ["Relaxing forms new Li–O bonds of 1.96 Å in place of severed ones.", "Another cut of this face gives 0.47 J/m²."]}, "run_times": {"this_property": ["The learned potential PET-OMat, first guess at the structure, which DFT may not use (24 atoms): 11 s on 4 vCPUs (AMD EPYC).", "The learned potential PET-OMat, screening and relaxations of candidate slabs, 4 runs: from 2.0 min (at most 128 atoms, 1 face) to 15 min (at most 128 atoms, 14 faces) on 16 vCPUs (AMD EPYC), summing to 25 min.", "r²SCAN relaxation in a fixed cell, 10 runs (cell with vacuum): from 17 s (48 atoms, 8 k-points, 6 steps) to 81 s (120 atoms, 6 k-points, 8 steps) on 16 vCPUs (AMD EPYC), summing to 7.6 min.", "r²SCAN single point, 14 runs (cell with vacuum): from 14 s (48 atoms, 15 k-points) to 63 s (120 atoms, 8 k-points) on 16 vCPUs (AMD EPYC), summing to 6.2 min.", "r²SCAN single point, 4 runs: from 11 s (24 atoms, 50 k-points) to 19 s (48 atoms, 6 k-points, cell with vacuum) on 4 vCPUs (AMD EPYC), summing to 55 s.", "r²SCAN single point with band energies, 5 runs (bands at 22 k-points, cell with vacuum): from 46 s (72 atoms, 15 k-points) to 83 s (120 atoms, 8 k-points) on 16 vCPUs (AMD EPYC), summing to 5.2 min.", "r²SCAN single point with band energies, 2 runs (24 atoms, bands at 1 k-point): 7 s (16 k-points) and 10 s (30 k-points) on 4 vCPUs (AMD EPYC).", "HSE06 single point with band energies (24 atoms, 16 k-points, bands at 2 k-points): 15 s on 16 vCPUs (AMD EPYC).", "HSE06 single point, 5 runs (6 k-points, cell with vacuum): from 48 s (48 atoms) to 2.2 min (72 atoms) on 16 vCPUs (AMD EPYC), summing to 9.2 min.", "Together these used 14 vCPU-hours.", "These runs were for 5 cuts of its faces together."]}}